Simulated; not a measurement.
{"formula": "CuMnInTe3", "space_group": "Cm", "property": "electric field gradients and quadrupole couplings", "method": {"name": "r²SCAN+rVV10", "program": "dft", "known_error": "In our tests on 74 crystals, none a known magnet or with a U, 83 quadrupole couplings lay typically 10% from the measured ones, but small ones can be far off, and in four salts with nearly degenerate d orbitals Fe's Mössbauer splittings were mostly 1.6 to 3 times too large."}, "notes": ["The gradients are for atoms at rest. Vzz is the tensor's principal value of largest size. A coupling is the size of eQVzz/h, for the isotope's tabulated quadrupole moment Q (Stone, IAEA, INDC(NDS)-0833, 2021). A site's number counts its element's sites in the structure's order.", "Spin–orbit coupling is left out, which can move the gradients at and beside In and Te. In our tests it moved some heavy elements' by next to nothing, and Bi's in Bi₂Se₃ by over half.", "The gradients are those of the magnetic state, whose order, uneven filling of the orbitals or slight distortion can give a site a gradient or an asymmetry that the structure's symmetry forbids. Where it makes a site's atoms differ, the largest is given. An NQR line leaves out the hyperfine field of that order, which would split it.", "The remaining notes are on the crystal's structure and ground state.", "Without a U, the gap in r²SCAN+rVV10 of a compound with moments on an open d shell can be several times too narrow.", "r²SCAN+rVV10 can choose the wrong magnetic order, or give one to a crystal that really has none."], "caution": "Some of these results are doubtful; see the notes after them.", "structure": {"cell": {"a": 14.604, "b": 4.397, "c": 6.221, "beta": 115.18}, "sites": [["Cu", "2a", 0, 0, 0], ["Mn", "2a", 0.3388, 0, 0.3271], ["In", "2a", 0.6647, 0, 0.6404], ["Te", "2a", 0.161, 0, 0.924], ["Te", "2a", 0.4959, 0, 0.2074], ["Te", "2a", 0.8464, 0, 0.5891]], "relaxed_in": "r²SCAN+rVV10", "starting_structure": "a calculated one from the Materials Project"}, "values": {"sites": {"Cu": {"Vzz_1e21_V_per_m2": 1.63, "asymmetry": 0.91, "Vzz_axis": "at 89° to its shortest bond (to Te)", "isotope": "63Cu", "quadrupole_coupling_size_MHz": 8.68, "highest_NQR_line_MHz": 4.9}, "Mn": {"Vzz_1e21_V_per_m2": -0.88, "asymmetry": 0.96, "isotope": "55Mn", "quadrupole_coupling_size_MHz": 7.05, "highest_NQR_line_MHz": 1.88}, "In": {"Vzz_1e21_V_per_m2": -4.48, "asymmetry": 0.79, "isotope": "115In", "quadrupole_coupling_size_MHz": 83.5, "highest_NQR_line_MHz": 13.2}, "Te1": {"Vzz_1e21_V_per_m2": -22.4, "asymmetry": 0.46}, "Te2": {"Vzz_1e21_V_per_m2": 28.5, "asymmetry": 0.01}, "Te3": {"Vzz_1e21_V_per_m2": 24.2, "asymmetry": 0.01}}}, "ground_state": {"method": "r²SCAN+rVV10", "program": "dft", "energy_above_hull_meV_per_atom": 24, "magnetic_order": "antiferromagnetic"}, "notes_on_the_results": {"notes": ["By Löwdin's projections, Cu's d orbitals hold 9.84 electrons, and dxy + dx²−y² − (dxz + dyz)/2 − dz² is +0.01, with z along the axis of Vzz. These counts move charge from anions to cations, so they compare only between sites with like neighbours, and to about 0.03 electron. A positive imbalance makes Vzz more positive, but uneven p orbitals, which aren't counted, often outweigh it.", "Where the asymmetry is near 1, Vzz's sign and axis say little."]}, "run_times": {"this_property": ["r²SCAN+rVV10 single point with electric field gradients (12 atoms, 120 k-points, spin-polarised): 50 s on 16 vCPUs (AMD EPYC).", "r²SCAN+rVV10 single point (12 atoms, 120 k-points, spin-polarised): 54 s on 16 vCPUs (AMD EPYC).", "Together these used 28 vCPU-minutes."]}}